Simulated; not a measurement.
{"formula": "CrNi7", "space_group": "Fm-3m", "property": "relaxed structure and formation energy", "method": {"name": "r²SCAN", "program": "dft", "known_error": "On magnetic metals in our tests, it missed measured formation enthalpies by 0.08 eV per atom and volumes by 2% on average. Its competing phases and elements may have used any of our builds. Put on one zero, their energies agreed within 0.13 meV per atom in nine of ten, but about one magnetic run in fifty ended in another state."}, "notes": ["A learned potential took the relaxation's first steps, and DFT finished it. No distortion of lower symmetry was looked for, except any that an order of spins or orbitals brings, so the crystal may be unstable against one.", "The hull is built from a list of measured and predicted phases of these elements, in the same method. Most of those were relaxed by a learned potential and then loosely by DFT, which in a few left the potential's cell as it was.", "In our tests the cohesive energies of 22 transition metals missed by 0.4 eV per atom on average, and a compound carries its elements' errors in proportion.", "The states at the Fermi level are averaged over about 0.1 eV.", "A label such as Ni1 counts that element's sites, in the structure's order.", "The formation energy is relative to antiferromagnetic bcc Cr and ferromagnetic fcc Ni.", "Our list of phases has no other structure of this formula, so none was compared.", "r²SCAN puts the magnetic metals Cr, Fe and Co too low in energy beside many of their compounds, so one that has been made can seem unstable, most of all where that element is among its competing phases. In our tests, the formation energies of CoSb, Co₂P, Zr₂Co, HfCo₂, FeGe, FeSi and Cr₃Si lay about 0.1 to 0.2 eV per atom above measured ones, but those of Pt's alloys with Cr or Fe (CrPt₃, FePt, FePt₃ and Fe₃Pt) lay about as far below.", "r²SCAN can give a metal moments that are too large, or that the real one lacks, and can choose the wrong order."], "values": {"formation_energy_eV_per_atom": 0.037, "energy_above_hull_meV_per_atom": 37, "cohesive_energy_eV_per_atom": 4.47, "band_gap_eV": 0.0, "states_at_fermi_level_per_eV_per_atom": 1.26, "unenhanced_sommerfeld_coefficient_mJ_per_K2_per_mol_of_atoms": 2.97, "density_g_per_cm3": 8.89, "volume_Å3_per_atom": 10.8, "magnetic_order": "ferromagnetic", "kind_of_order_is_decided_in_this_method": true, "net_moment_μB_per_formula_unit": 7.11, "dimensions_of_bonding": 3, "is_polar": false, "nearest_neighbours_Å": {"Cr–Ni": 2.48, "Ni–Ni": 2.48}, "neighbours": {"Cr": "12 Ni at 2.48 Å [cuboctahedron]", "Ni1": "12 Ni at 2.48 Å [cuboctahedron]", "Ni2": "2 Cr at 2.48 Å and 10 Ni at 2.48 Å [cuboctahedron]"}, "lowest_mixture_of_other_formulas": [{"formula": "Ni", "share_of_atoms": 0.875}, {"formula": "Cr", "share_of_atoms": 0.125}], "energy_above_that_mixture_meV_per_atom": 37}, "structure": {"cell": {"a": 7.018}, "sites": [["Cr", "4a", 0, 0, 0], ["Ni", "4b", 0.5, 0.5, 0.5], ["Ni", "24d", 0, 0.25, 0.25]], "relaxed_in": "r²SCAN", "before_relaxation": {"source": "a calculated one from the Alexandria database", "space_group": "Fm-3m", "cell": {"a": 7.069}, "sites": [["Cr", "4a", 0, 0, 0], ["Ni", "4b", 0.5, 0.5, 0.5], ["Ni", "24d", 0, 0.25, 0.25]]}}, "notes_on_the_results": {"notes": ["The relaxed crystal is itself among the listed phases, one from Alexandria."]}, "run_times": {"relaxation_and_ground_state": ["The learned potential PET-OMat, first guess at the structure, which DFT may not use (8 atoms): 8 s on 4 vCPUs (Intel Xeon).", "r²SCAN single point, 9 runs (8 atoms): from 7 s (8×8×8 k-mesh, spin-polarised, light settings) to 24 s (1,024 k-points, spin-polarised) on 4 vCPUs, summing to 1.9 min.", "r²SCAN single point, 2 runs (spin-polarised, light settings): 12 s (16 atoms, 256 k-points) and 33 s (32 atoms, 128 k-points) on 16 vCPUs (AMD EPYC).", "r²SCAN relaxation (8 atoms, 432 k-points, spin-polarised, 5 steps): 26 s on 4 vCPUs (Intel Xeon).", "r²SCAN single point, 2 runs (16 atoms, 216 k-points, spin-polarised, light settings): 44 to 61 s each on 4 vCPUs (Intel Xeon).", "r²SCAN single point with band energies (8 atoms, 1,024 k-points, bands at 96 k-points, spin-polarised): 36 s on 4 vCPUs (Intel Xeon).", "Together these used 31 vCPU-minutes."]}}